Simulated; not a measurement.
{"formula": "AgPuBr6", "space_group": "C2/m", "property": "orbital make-up of the electronic states", "method": {"name": "r²SCAN+rVV10, with Löwdin's projections of the states", "program": "our DFT code", "known_error": "In our tests on 61 crystals, our DFT code and VASP agreed within 0.05 eV on a centre and 1 point on a share nine times in ten, but another choice of orbitals often changes a share by 10 to 60% of itself, and typically moves a centre by 0.1 eV, or by 0.3 for an early metal's d and 0.7 for a metal's p."}, "notes": ["Our DFT code projects the states on free atoms' orbitals, made orthogonal by Löwdin's method, and our own script averages over energy, so counts and shares are approximate.", "A shell's centre is the mean energy of the middle 80% of its filled states, over all its element's atoms, and its marks are the means around their 10% and 90% points. Its count includes its share of the bonds, so a formally empty shell has one too.", "Energies are from the valence-band top, and states are counted down to −12 eV, or −17 for Pu 6d and Br 4p. A shell may have gaps between its marks, so its centre is a mean and needn't be a level. Weight in a distant band can pull a mark far out, and the centre too.", "In reality the 5f states of Pu are much changed by spin–orbit coupling and by correlation, which are left out, so their figures are only a rough guide.", "The shares of the highest filled and the lowest empty state are means over any states that are degenerate with them. Those within 0.3 eV can differ, since a flatter band nearby can outweigh that state.", "The rest of the states lies in shells that aren't named, such as most elements' outer s, or in no orbital, as between the atoms. Most metals' empty p shells aren't projected on, so their neighbours' counts and shares take in part of that weight.", "The d shell of Pu is wide enough to take in part of the neighbours' states, so its weight in the filled states can be too high.", "These states are calculated without spin–orbit coupling, which would split Br 4p, and could mix or swap the make-up of the band edges.", "The remaining notes are on the crystal's structure and ground state.", "A partly filled 5f shell has several states in r²SCAN, and a calculation can end in one that is up to 0.1 eV per atom above the lowest, with another gap and another ranking of the magnetic orders.", "r²SCAN puts the filled 5f levels of plutonium too high and the empty ones too low, so the real gap may be much wider than r²SCAN's, as it was by 1.5 to 2 eV in our tests of three dioxides.", "The ground state's band edges weren't searched for again with spin–orbit coupling, so its gap with that may be too wide. The ground state's two gaps alone don't show whether spin–orbit coupling has inverted the bands.", "With spin–orbit coupling a gap in r²SCAN+rVV10 is usually too narrow, unless the bands are inverted, so it needn't be nearer the real one than the gap without.", "r²SCAN+rVV10 can choose the wrong magnetic order, or give one to a crystal that really has none."], "caution": "The crystal's structure or ground state is in some doubt; see the notes after the results.", "structure": {"cell": {"a": 6.837, "b": 11.505, "c": 6.872, "beta": 113.26}, "sites": [["Ag", "2a", 0, 0, 0], ["Pu", "2d", 0, 0.5, 0.5], ["Br", "4i", 0.2663, 0, 0.7362], ["Br", "8j", 0.2356, 0.1696, 0.2401]], "relaxed_in": "r²SCAN+rVV10", "starting_structure": "a calculated one from the Alexandria database"}, "values": {"filled_shells": {"Ag 4d": {"electrons_per_atom": 9.6, "centre_eV": -3.44, "lower_mark_eV": -4.4, "upper_mark_eV": -1.5}, "Pu 6d": {"electrons_per_atom": 2.3, "centre_eV": null, "lower_mark_eV": null, "upper_mark_eV": -1.5}, "Pu 5f": {"electrons_per_atom": 5.0, "centre_eV": -1.26, "lower_mark_eV": -2.1, "upper_mark_eV": -0.4}, "Br 4p": {"electrons_per_atom": 5.2, "centre_eV": -1.86, "lower_mark_eV": -3.6, "upper_mark_eV": -0.5}}, "shares_within_0.3_eV_of_the_valence_band_top_percent": {"Br 4p": 64, "Pu 5f": 25, "Ag 4d": 10, "Pu 6d": 1, "the rest": 1}, "shares_within_0.3_eV_of_the_conduction_band_bottom_percent": {"Br 4p": 68, "Ag 4d": 24, "Pu 5f": 7, "the rest": 1}, "shares_of_the_highest_filled_state_percent": {"Br 4p": 79, "Ag 4d": 14, "Pu 5f": 6, "the rest": 1}, "shares_of_the_lowest_empty_state_percent": {"Br 4p": 64, "Ag 4d": 21, "Pu 5f": 12, "the rest": 2}}, "ground_state": {"method": "r²SCAN+rVV10", "program": "our DFT code", "energy_above_hull_meV_per_atom": 30, "magnetic_order": "antiferromagnetic"}, "notes_on_the_results": {"notes": ["Part of Pu 6d lies far down, among the s bands, which pull its lower mark down to −14.3 eV, and can pull its centre too, which comes out at −4.79 eV, so neither is given as a value.", "The remaining notes are on the crystal's structure and ground state.", "The ground state's moments on plutonium are the spins alone, without the orbital moments that spin–orbit coupling brings. The real moments on plutonium, and their order, may be quite different, or they may vanish."]}, "run_times": {"this_property": ["Our DFT code, r²SCAN+rVV10 single point with density of states (32 atoms, 75 k-points, 243-point k-mesh for the density of states, spin-polarised): 19 min on 16 vCPUs (Intel Xeon)."]}}